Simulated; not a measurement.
{"formula": "CuAlCl4", "space_group": "P-42c", "property": "point defect", "of": {"defect": "interstitial Cl"}, "method": {"name": "HSE06 supercell at one k-point, with the atoms held where r²SCAN left them after a search in PBEsol, and corrected for its size", "program": "VASP 6.6.1, with our DFT code for the band gap and the permittivities, and pydefect 0.10.1 for the correction", "known_error": "This sort of defect wasn't checked systematically, but donors' levels deeper than 0.1 eV were 0.3 eV from measured ones on average, and anion vacancies' 0.5 eV; it binds localised holes less deeply than our study in r²SCAN, by up to 2 eV in the widest gaps."}, "notes": ["Charges from +1 to −1 were calculated, in a supercell of 48 atoms whose images lie 10.9 Å apart. There, at one mean-value k-point, away from Γ, VASP relaxed nine defect structures with PBEsol, and then, with r²SCAN, the best at each charge that the defect held. A relaxation stops, often at its first step in the second functional, once it is predicted to gain under 4 meV more in the first or 8 meV in the second, and that gain is counted. One that runs out of steps may have up to 50 meV left. The size correction (after Kumagai and Oba) uses a static permittivity of 4.1 to 5.4 by axis.", "Each charge's spin was chosen at a k-point that splits degenerate levels, and in PBEsol unless another came close there, so a higher one may be the true one. Only its likeliest places were calculated, so a lower one may have been missed. Only the nearest neighbours are listed, so longer bonds may be left out.", "The remaining notes are on the crystal's structure and ground state.", "r²SCAN puts Cu's and Ag's filled d levels too high, so such a compound's gap is typically 1 to 2 eV too narrow, and can close."], "caution": "Some of these results are doubtful; see the notes after them.", "values": {"host_band_gap_eV": 4.49, "stable_charges": [0, -1], "further_charges_may_be_stable": true, "transition_levels": [{"charges": "0/-1", "above_valence_band_eV": 1.47, "below_conduction_band_eV": 3.02}]}, "structure": {"cell": {"a": 5.432, "c": 10.016}, "sites": [["Cu", "2e", 0, 0, 0], ["Al", "2b", 0.5, 0, 0.25], ["Cl", "8n", 0.2329, 0.2711, 0.6278]], "relaxed_in": "r²SCAN", "starting_structure": "a calculated one from the Materials Project"}, "ground_state": {"method": "r²SCAN", "program": "our DFT code", "energy_above_hull_meV_per_atom": 0, "magnetic_order": "none"}, "notes_on_the_results": {"notes": ["VASP then ran HSE06 on two of the defect's structures and on the perfect cell, with the atoms held. Those are the states that were stable in r²SCAN or might become so, and the hybrid hasn't tested any other charge. The valence-band top is the perfect cell's highest level, moved by r²SCAN's step from its k-point to the true top, and the gap of 4.5 eV is HSE06's by our DFT code.", "As the Fermi level rises through the gap, the defect's charge goes from 0 to −1. (0/−1) lies 1.47 eV above the valence-band top and 3.02 eV below the conduction-band bottom. No positive state was found to be stable in the gap (but no starting structure put a second hole into the first one's distortion).", "Counting from the valence-band top, the study from r²SCAN's energies, in the same gap, has (0/−1) at 2.09 eV. That study's energy at a charge of 0 isn't plain r²SCAN's, whose self-interaction tends to spread a carrier. The trapped hole's energy is taken from its orbital, as calculated in the same structure without that carrier.", "At a charge of −1, it has 1 Cu at 2.26 Å and 1 Al at 2.26 Å, and 2 Cl atoms have moved 0.8 to 0.9 Å away from it. At a charge of 0, with one unpaired electron and 64% of the atoms' spin on one Cu, it has 1 Cu at 2.21 Å and 1 Al at 2.33 Å, and 2 Cl atoms have moved 0.8 to 0.9 Å away from it.", "With self-interaction taken out, the study in r²SCAN traps a hole 2.09 eV from the valence-band top, at a charge of 0. Methods can differ by half an eV or more on such a carrier, even on one structure.", "HSE06 often makes so wide a gap too narrow, by a few tenths of an eV or, in the widest, by over 2 eV, so levels may lie further from one edge or both than is given, and one just inside the true gap may be missed."]}, "run_times": {"this_property": ["Our DFT code, r²SCAN single point (12 atoms, 36 k-points): 6 s on 4 vCPUs (Intel Xeon 6975P-C).", "Our DFT code, HSE06 single point with band energies (12 atoms, 18 k-points, bands at 1 k-point): 29 s on 16 vCPUs (AMD EPYC).", "Our DFT code, r²SCAN single point with band energies (12 atoms, 64 k-points, bands at 4 k-points): 13 s on 4 vCPUs (AMD EPYC).", "Our DFT code, r²SCAN DFPT Γ-point phonons, permittivity and Born charges with their ground state (12 atoms, 36 k-points, further k-points of its own for the field's response): 62 s on 4 vCPUs (Intel Xeon 6975P-C).", "pydefect, finite-size charge corrections, 15 runs: 2 to 5 s each on 4 vCPUs, summing to 44 s.", "Its runs, timed or not, include those on the perfect crystal, and the semilocal search for the defect's structures."]}}